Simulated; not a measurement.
{"formula": "Zr3Ga7", "space_group": "C2/m", "property": "relaxed structure and formation energy", "method": {"name": "r²SCAN", "program": "dft", "known_error": "On alloys and other crystals with few anions or none in our tests, it missed measured formation enthalpies by 0.05 eV per atom and volumes by 1.5% on average. Its competing phases and elements may have used any of our builds. Put on one zero, their energies agreed within 0.13 meV per atom in nine of ten, but about one magnetic run in fifty ended in another state."}, "notes": ["A learned potential took the relaxation's first steps, and DFT finished it. No distortion of lower symmetry was looked for, except any that an order of spins or orbitals brings, so the crystal may be unstable against one.", "The hull is built from a list of measured and predicted phases of these elements, in the same method. Most of those were relaxed by a learned potential and then loosely by DFT, which in a few left the potential's cell as it was.", "In our tests the cohesive energies of 22 transition metals missed by 0.4 eV per atom on average, and a compound carries its elements' errors in proportion.", "The states at the Fermi level are averaged over about 0.1 eV.", "A label such as Zr1 counts that element's sites, in the structure's order.", "The formation energy is relative to ω-Zr (lower in r²SCAN than its usual form) and α-Ga.", "Our list of phases has no other structure of this formula, so none was compared."], "structure": {"cell": {"a": 15.347, "b": 3.99, "c": 5.79, "beta": 99.65}, "sites": [["Zr", "2a", 0, 0, 0], ["Zr", "4i", 0.1832, 0, 0.5947], ["Ga", "2c", 0, 0, 0.5], ["Ga", "4i", 0.2102, 0, 0.1043], ["Ga", "4i", 0.3923, 0, 0.7191], ["Ga", "4i", 0.4073, 0, 0.208]], "relaxed_in": "r²SCAN", "before_relaxation": {"source": "a calculated one from the Alexandria database", "space_group": "C2/m", "cell": {"a": 15.462, "b": 4.04, "c": 5.814, "beta": 99.91}, "sites": [["Zr", "2a", 0, 0, 0], ["Zr", "4i", 0.1834, 0, 0.5926], ["Ga", "2c", 0, 0, 0.5], ["Ga", "4i", 0.2101, 0, 0.1031], ["Ga", "4i", 0.3924, 0, 0.7194], ["Ga", "4i", 0.407, 0, 0.2076]]}}, "values": {"formation_energy_eV_per_atom": -0.559, "energy_above_hull_meV_per_atom": 35, "cohesive_energy_eV_per_atom": 4.25, "band_gap_eV": 0.0, "states_at_fermi_level_per_eV_per_atom": 0.39, "unenhanced_sommerfeld_coefficient_mJ_per_K2_per_mol_of_atoms": 0.92, "density_g_per_cm3": 7.24, "volume_Å3_per_atom": 17.47, "magnetic_order": "none", "dimensions_of_bonding": 3, "is_polar": false, "nearest_neighbours_Å": {"Ga–Ga": 2.73, "Zr–Ga": 2.77}, "neighbours": {"Zr1": "12 Ga at 2.83 to 3.18 Å [cuboctahedron]", "Zr2": "10 Ga at 2.77 to 3.17 Å and 2 Zr at 3.18 Å [cuboctahedron]", "Ga1": "4 Zr (2 at 2.77 and 2 at 2.89 Å) and 8 Ga (4 at 2.84 and 4 at 3.00 Å) [cuboctahedron]", "Ga2": "7 Ga at 2.73 to 3.07 Å and 5 Zr at 2.91 to 3.18 Å [cuboctahedron]", "Ga3": "7 Ga at 2.80 to 3.03 Å and 5 Zr (2 at 2.81, 2 at 2.91 and 1 at 3.17 Å) [cuboctahedron]", "Ga4": "4 Zr (2 at 2.78 and 2 at 2.83 Å) and 8 Ga at 2.80 to 3.07 Å [cuboctahedron]"}, "lowest_mixture_of_other_formulas": [{"formula": "ZrGa2", "space_group": "Imma", "share_of_atoms": 0.6, "formation_energy_eV_per_atom": -0.642, "structure_is_from": "our own calculations"}, {"formula": "ZrGa3", "space_group": "I4/mmm", "share_of_atoms": 0.4, "formation_energy_eV_per_atom": -0.521, "structure_is_from": "the Materials Project"}], "energy_above_that_mixture_meV_per_atom": 35}, "notes_on_the_results": {"notes": ["The ZrGa₂ in the mixture lies 26 meV per atom below a measured form, which is in space group Cmmm (COD 1522709).", "The relaxed crystal is itself among the listed phases, one from Alexandria.", "No lower state came from starting with parallel or opposed spins."]}, "run_times": {"relaxation_and_ground_state": ["The learned potential PET-MAD, first guess at the structure, which DFT may not use (10 atoms): 10 s on 4 vCPUs (AMD EPYC).", "r²SCAN single point, 5 runs (10 atoms): from 11 s (200 k-points, light settings) to 13 s (216 k-points, light settings) on 4 vCPUs (AMD EPYC), summing to 62 s.", "r²SCAN single point, 9 runs: from 7 s (10 atoms, 200 k-points, spin-polarised, light settings) to 16 s (20 atoms, 100 k-points, spin-polarised, light settings) on 16 vCPUs (AMD EPYC), summing to 95 s.", "r²SCAN relaxation, 2 runs (10 atoms): 12 s (240 k-points, 6 steps) and 22 s (588 k-points, 5 steps) on 16 vCPUs (AMD EPYC).", "r²SCAN single point with band energies (10 atoms, 288 k-points, bands at 341 k-points): 16 s on 16 vCPUs (AMD EPYC).", "Together these used 43 vCPU-minutes."]}}